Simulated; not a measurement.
{"formula": "Ni2Rh4Zn", "space_group": "C2/m", "property": "orbital make-up of the electronic states", "method": {"name": "r²SCAN, with Löwdin's projections of the states", "program": "our DFT code", "known_error": "In our tests on 61 crystals, our DFT code and VASP agreed within 0.05 eV on a centre and 1 point on a share nine times in ten, but another choice of orbitals often changes a share by 10 to 60% of itself, and typically moves a centre by 0.1 eV, or by 0.3 for an early metal's d and 0.7 for a metal's p."}, "notes": ["Our DFT code projects the states on free atoms' orbitals, made orthogonal by Löwdin's method, and our own script averages over energy, so counts and shares are approximate.", "A shell's centre is the mean energy of the middle 80% of its filled states, over all its element's atoms, and its marks are the means around their 10% and 90% points. Its count includes its share of the bonds, so a formally empty shell has one too.", "In our tests against measurement (in arXiv:1505.05245 and arXiv:2007.11150), r²SCAN put the d states of Zn and Cd 1.6 to 3.2 eV too high.", "Energies are from the Fermi level, and states are counted down to −12 eV, or −17 for Zn 3d. A shell may have gaps between its marks, so its centre is a mean and needn't be a level. Weight in a distant band can pull a mark far out, and the centre too.", "Densities of states are of both spins, and are converged to about 5%, except beside narrow peaks and in dips. Those at the Fermi level are averaged over about 0.1 eV, so beside a steep edge they take in its tail.", "The rest of the states lies in shells that aren't named, such as most elements' outer s, or in no orbital, as between the atoms. Most metals' empty p shells aren't projected on, so their neighbours' counts and shares take in part of that weight.", "The remaining notes are on the crystal's structure and ground state.", "r²SCAN can give a metal moments that are too large, or that the real one lacks, and can choose the wrong order."], "caution": "The crystal's structure or ground state is in some doubt; see the notes after the results.", "structure": {"cell": {"a": 8.377, "b": 3.684, "c": 5.896, "beta": 97.01}, "sites": [["Ni", "4i", 0.1426, 0, 0.4329], ["Rh", "4i", 0.2868, 0, 0.8479], ["Rh", "4i", 0.4262, 0, 0.2935], ["Zn", "2a", 0, 0, 0]], "relaxed_in": "r²SCAN", "starting_structure": "a calculated one from the Alexandria database"}, "values": {"filled_shells": {"Ni 3d": {"electrons_per_atom": 8.7, "centre_eV": -2.09, "lower_mark_eV": -4.2, "upper_mark_eV": -0.6}, "Rh 4d": {"electrons_per_atom": 8.3, "centre_eV": -2.86, "lower_mark_eV": -5.1, "upper_mark_eV": -0.6}, "Zn 3d": {"electrons_per_atom": 10.0, "centre_eV": -7.22, "lower_mark_eV": -7.4, "upper_mark_eV": -6.3}}, "states_at_the_fermi_level_per_eV_per_atom": 0.97, "mean_states_per_eV_per_atom_in_ranges_from_the_fermi_level": {"−1.5 to 0 eV": 1.5, "−0.3 to 0 eV": 1.2, "0 to 0.3 eV": 1.0, "0 to 1.5 eV": 0.72}, "shares_at_the_fermi_level_percent": {"Rh 4d": 66, "Ni 3d": 28, "the rest": 6}, "states_at_the_fermi_level_per_eV_per_atom_of_its_element": {"Ni 3d": 0.95, "Rh 4d": 1.12, "Zn 3d": 0.02}}, "ground_state": {"method": "r²SCAN", "program": "our DFT code", "energy_above_hull_meV_per_atom": 56, "magnetic_order": "ferromagnetic", "kind_of_order_is_decided_in_this_method": false}, "notes_on_the_results": {"notes": ["Within 1.5 eV of the Fermi level the density of states, per eV and atom and averaged over about 0.1 eV, is highest (1.77) at the lower end of that range. Within 1.5 eV of the Fermi level it is lowest (0.29) at +1.40 eV.", "The remaining notes are on the crystal's structure and ground state.", "The magnetic order is undecided, since the lowest states are too close to rank with confidence."]}, "run_times": {"this_property": ["Our DFT code, r²SCAN single point with density of states (7 atoms, 726 k-points, 4,400-point k-mesh for the density of states, spin-polarised): 2.0 min on 16 vCPUs (AMD EPYC)."]}}